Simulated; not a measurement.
{"formula": "MnNb2O6", "space_group": "Pbcn", "property": "the electronic and static permittivities, Born charges and optical vibrations at Γ", "method": {"name": "the dielectric response, starting from the crystal as relaxed in LDA", "program": "our DFT code", "run_in": "LDA", "as_run": ["Our DFT code calculated the response to a field and the vibrations at Γ by perturbation theory in LDA, for the relaxed crystal, in its magnetic order."], "by_quantity": ["birefringence: LDA, of the electrons alone, at long wavelengths; in size", "refractive index: LDA, of the electrons alone, at long wavelengths"], "in_general": "Perturbation theory gives the electronic permittivity and, except in most magnets, the Born charges. Where it can't take the ground state's functional, another stands in. Harmonic vibrations give the ions' part. Against measurements, r²SCAN's electronic permittivity was typically 5% off (HSE06's 2%), at worst 31% high or 66% low, and the top frequency 3%. Across 120 crystals, r²SCAN's static permittivity was typically 4% off below 20, and 21% above. Our DFT code gives the electrons' response and force constants. A repeat uses VASP. Our own scripts take slopes where runs give only forces or Berry phases, impose symmetry and sum rules, find the modes, and apply Gonze and Lee's formulas.", "caveats": ["In our tests r²SCAN's ε∞ was 7% above measurement in GaAs, but 29% in Cu₂O, whose band edge has d states."]}, "notes": ["Our DFT code calculated the response to a field and the vibrations at Γ by perturbation theory in LDA, for the relaxed crystal, in its magnetic order."], "caution": "Some of these results are doubtful; see the notes after them.", "structure": {"cell": {"a": 14.052, "b": 5.628, "c": 5.002}, "sites": [["Mn", "4c", 0, 0.1613, 0.25], ["Nb", "8d", 0.1604, 0.3228, 0.7494], ["O", "8d", 0.0788, 0.115, 0.9108], ["O", "8d", 0.0939, 0.3914, 0.4221], ["O", "8d", 0.2433, 0.377, 0.0811]], "relaxed_in": "LDA", "starting_structure": "a measured one from the Crystallography Open Database"}, "values": {"electronic_permittivity": 10.33, "static_permittivity": 29.5, "refractive_index": 3.214, "birefringence": 0.208, "lowest_optical_vibration_at_Γ_in_cm⁻¹": 76, "highest_vibration_at_Γ_without_the_longitudinal_shift_in_cm⁻¹": 788, "highest_vibration_at_Γ_with_the_longitudinal_shift_in_cm⁻¹": 788}, "notes_on_the_results": {"notes": ["Electronic permittivity ε∞, with the ions held: 11.17 along a, 9.82 along b and 9.99 along c, with a mean of 10.33. Well below the gap and above the vibrations, the mean gives a refractive index of 3.214, and the birefringence is 0.208. In LDA, whose gaps are usually too narrow, the least direct gap is only 0.91 eV, so the index and the figures that follow from it may be too large. In our tests r²SCAN's ε∞ was 7% above measurement in GaAs, but 29% in Cu₂O, whose band edge has d states.", "Born charges in e, as means over directions: Mn +2.58, Nb +6.68 (principal values +5.26, +6.83 and +7.96), O1 −2.19 (principal values −3.78, −1.64 and −1.15), O2 −2.41 (principal values −4.26, −1.87 and −1.11), O3 −3.37 (principal values −6.29, −2.77 and −1.05).", "Static permittivity, with the ions free and the cell held: 27.6 along a, 25.1 along b and 35.7 along c, with a mean of 29.5. Of the 19.2 that the ions add to the mean, 3.44 comes from the vibration at 257 cm⁻¹ (kinetic energy 69% O and 29% Nb), 2.47 from that at 214 cm⁻¹ (71% O and 21% Mn) and 2.39 from that at 264 cm⁻¹ (59% O and 33% Nb). The lowest vibration that adds 0.1 or more is at 138 cm⁻¹ (81% Nb and 15% Mn), and adds 0.39. The polar vibrations' mean frequency, weighted by what each adds and taken over inverse squares, is 258 cm⁻¹.", "Optical vibrations at Γ, without the longitudinal shift, run from 76 to 788 cm⁻¹, and number 105. The lowest one's kinetic energy is 74% Nb and 25% O, and the highest one's 92% O. With the field that a long polar wave brings, the highest frequency in any direction is 788 cm⁻¹."], "on_the_method": {"caveats": ["In LDA, whose gaps are usually too narrow, the least direct gap is only 0.91 eV, so the index and the figures that follow from it may be too large."]}}, "run_times": {"this_calculation": ["Our DFT code, LDA DFPT Γ-point phonons, permittivity and Born charges with their ground state (36 atoms, 60 k-points, 320-point k-mesh for the field's response in a reduced basis, spin-polarised): 3.1 h on 16 vCPUs (Intel Xeon)."]}}